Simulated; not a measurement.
{"formula": "TlInSe2", "space_group": "I4/mcm", "property": "a first look at the mean thermal expansion and, from orthorhombic up, each axis's", "method": {"name": "quasi-harmonic phonons in a learned potential, starting from the crystal as relaxed in r²SCAN+rVV10", "program": "the learned potential PET-OMAD", "settings": {"potential": "PET-OMAD"}, "run_in": "PET-OMAD", "by_quantity": ["bulk modulus: PET-OMAD, Reuss's bound at 300 K, on a structure that the potential relaxed and DFT didn't", "Grüneisen parameter: PET-OMAD, quasi-harmonic to first order, on a structure that the potential relaxed and DFT didn't, at 300 K", "heat capacity: PET-OMAD, quasi-harmonic to first order, at constant pressure, on a structure that the potential relaxed and DFT didn't, at 300 K", "linear thermal expansion: PET-OMAD, quasi-harmonic to first order, on a structure that the potential relaxed and DFT didn't, at 300 K; a mean over directions"], "in_general": "The potential, not DFT, relaxes the crystal, whose phonons are calculated with it pulled and pushed. Grüneisen's relation gives the expansion, at the volume of 0 K. A potential's phonons can change erratically with strain. Which axis expands most is often wrong. The potential gives the forces and stresses. Our own scripts relax the crystal and take its compliance and force constants by finite differences, phonopy interpolates those, and the scripts sum over the modes.", "caveats": ["In our test PET-OMAD ranked the axes rightly for only 11 of 22 crystals. It leaves out electrons, spins, defects, melting and other changes of phase, and any anharmonicity beyond the modes' shift with strain.", "This first-order formula was chosen here over the full quasi-harmonic one because it matched measured expansions better, and this crystal may have been among those compared."]}, "caution": "Some of these results are doubtful; see the notes after them.", "values": {"mean_linear_thermal_expansion_at_300_K_by_a_learned_potential_in_10⁻⁶/K": 30.6, "mean_linear_thermal_expansion_from_300_to_1000_K_by_a_learned_potential_in_10⁻⁶/K": null, "mean_Grüneisen_parameter_at_300_K_by_a_learned_potential": 1.65, "thermal_pressure_coefficient_at_300_K_by_a_learned_potential_in_MPa/K": 2.45, "Reuss_bulk_modulus_at_300_K_by_a_learned_potential_in_GPa": "22.0 (and 27.3 at 0 K without vibrations)", "heat_capacity_at_constant_pressure_at_300_K_by_a_learned_potential_in_J/(K·mol_of_atoms)": 25.4, "thermal_expansion_along_a_at_300_K_by_a_learned_potential_in_10⁻⁶/K": 43.6, "thermal_expansion_along_b_at_300_K_by_a_learned_potential_in_10⁻⁶/K": 43.6, "thermal_expansion_along_c_at_300_K_by_a_learned_potential_in_10⁻⁶/K": 4.6}, "structure": {"cell": {"a": 8.06, "c": 6.859}, "sites": [["Tl", "4a", 0, 0, 0.25], ["In", "4b", 0, 0.5, 0.25], ["Se", "8h", 0.1736, 0.6736, 0]], "relaxed_in": "r²SCAN+rVV10", "starting_structure": "a measured one from the Crystallography Open Database"}, "notes_on_the_results": {"notes": ["Thermal expansion, quasi-harmonic to first order, in the learned potential PET-OMAD, which learned PBEsol. The potential itself relaxed the crystal, to 27.13 Å³ per atom, and every value here is for that structure, which DFT didn't relax. The phonons are on a dense mesh, with the crystal pulled and pushed a little. The axes are those of its cell in I4/mcm, with a = 7.98 and c = 6.81 Å. The values along them are very unsure: the length of our pulls alone can part two equivalent directions by 10 × 10⁻⁶/K, as it did when hcp Zr was treated as orthorhombic. In our test PET-OMAD ranked the axes rightly for only 11 of 22 crystals. It leaves out electrons, spins, defects, melting and other changes of phase, and any anharmonicity beyond the modes' shift with strain.", "At 300 K the mean linear coefficient is 30.6 × 10⁻⁶/K: 43.6 across c and 4.6 along c. The mean coefficient is 28.5 at 100 K, 30.2 at 200 K and 30.8 at 400 K. By 500 K its length along an axis has changed by over 1.7%, beyond which this first-order theory isn't trusted. At face value, and if the crystal stays solid, it gives an average of 30.9 from 300 to 1000 K, which isn't counted as a result. The modes and the stiffness are kept as at 0 K, so a real crystal's coefficient usually rises further when hot.", "At 300 K the coefficient is the mean Grüneisen parameter, 1.65, times the heat capacity, 1.48 J/(K cm³), over three times the bulk modulus, 26.6 GPa by Reuss's bound, all at the volume that zero-point motion gives at 0 K. The first two multiply to the thermal pressure coefficient, by which the pressure rises at fixed volume: 2.45 MPa/K.", "The lowest third of the modes, at 36 cm⁻¹ on average and with 58% of their kinetic energy on Tl, have a Grüneisen parameter of 3.14, and add 19.9 × 10⁻⁶/K to the mean coefficient. For the middle third (78 cm⁻¹, 64% on Se) those are 1.25 and 7.8, and for the highest (182 cm⁻¹, 66% on Se) 0.49 and 2.9.", "If the cell were held, the thermal pressure would grow by 2.63 across c and 1.66 along c, in MPa/K. The compliances that turn that into strain, at the volume of 0 K, are S₁₁ + S₁₂ = 18.9, S₁₃ = −3.77 and S₃₃ = 14.7 per TPa.", "Zero-point motion changes the static crystal's volume by +0.38%, and warming to 300 K by a further +2.46%. That takes the bulk modulus from the static crystal's 27.3 GPa to 22.0. The heat capacity at 300 K is 24.3 J/(K·mol of atoms) at constant volume, and 25.4 at constant pressure."], "on_the_method": {"caveats": ["The phonons are on a dense mesh, with the crystal pulled and pushed a little. The axes are those of its cell in I4/mcm, with a = 7.98 and c = 6.81 Å. The values along them are very unsure: the length of our pulls alone can part two equivalent directions by 10 × 10⁻⁶/K, as it did when hcp Zr was treated as orthorhombic."]}}, "run_times": {"this_calculation": ["The learned potential PET-OMAD, relaxation (8 atoms): 10 s on 4 vCPUs (AMD EPYC).", "The learned potential PET-OMAD, relaxation, and quasi-harmonic phonons in supercells (8-atom unit cell): 1.9 min on 4 vCPUs (AMD EPYC).", "Together these used 8.1 vCPU-minutes."]}}